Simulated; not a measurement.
{"formula": "PdIn", "space_group": "Pm-3m", "property": "sound speeds, the Debye temperature, and rough estimates of the thermal conductivity", "method": {"name": "Christoffel's equation for sound, starting from the crystal as relaxed in rVV10", "program": "VASP 6.6.1", "run_in": "rVV10", "by_quantity": ["Debye temperature, longitudinal speed of sound, transverse speed of sound: rVV10, from the elastic constants"], "in_general": "The elastic constants, from strained cells in the ground state's own method, give the speeds and the Debye temperature. Cahill's model gives the conductivity of a glass, and Slack's formula a rough one for the crystal, with no scattering calculated and the anharmonicity guessed from Poisson's ratio. In our test on 51 measured crystals, with r²SCAN's elastic constants, Slack's was typically off by a factor of 2.6, either way. The ground state's own program gives the stresses. Our own scripts fit the elastic constants to them, and apply the published formulas."}, "values": {"longitudinal_sound_speed_of_a_polycrystal_in_km/s": 3.7, "shear_sound_speed_of_a_polycrystal_in_km/s": 1.57, "Debye_mean_of_the_sound_speeds_in_km/s": 1.75, "highest_sound_speed_in_any_direction_in_km/s": 3.89, "lowest_sound_speed_in_any_direction_in_km/s": 1.19, "acoustic_impedance_of_a_polycrystal_in_MRayl": 36.7, "Debye_temperature_from_the_elastic_constants_in_K": 197, "least_lattice_thermal_conductivity_at_300_K_by_Cahill's_model_in_W/(m_K)": 0.52, "lattice_thermal_conductivity_at_300_K_by_Slack's_formula_in_W/(m_K)": null}, "structure": {"cell": {"a": 3.333}, "sites": [["Pd", "1a", 0, 0, 0], ["In", "1b", 0.5, 0.5, 0.5]], "relaxed_in": "rVV10", "starting_structure": "a calculated one from the Materials Project"}, "notes_on_the_results": {"notes": ["Sound, from the elastic constants by VASP's rVV10: in a polycrystal 3.70 km/s lengthwise and 1.57 in shear, from a bulk modulus of 103 GPa, a shear modulus of 24.3 GPa and a density of 9.92 g/cm³. Its acoustic impedance is 36.7 MRayl.", "The three waves' speeds in km/s are 3.50, 1.89 and 1.89 along a. Over all directions they range from 1.19 to 3.89.", "Debye temperature: 197 K, from a mean speed of 1.75 km/s, which is over the single crystal's directions and weights the slowest waves most.", "Cahill's model gives 0.52 W/(m K) at 300 K for the conductivity that its lattice would have as a glass, which is roughly the least that it could have.", "In rVV10 it is a metal, whose electrons carry and scatter heat, so Slack's estimate is left out."]}, "run_times": {"this_calculation": ["The learned potential PET-OMat, finite-difference Hessian to precondition DFT's relaxation, 2 runs (2 atoms): 1 s each on 4 vCPUs (Intel Xeon).", "VASP, rVV10 relaxation in a fixed cell for the elastic constants, 2 runs (2 atoms, 24×24×24 k-mesh, 1 step): 4.1 to 4.9 min each on 16 vCPUs (AMD EPYC).", "Together these used 2.4 vCPU-hours."]}}